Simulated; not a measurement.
{"formula": "C24H16Cl4Cu2FeN8", "space_group": "P-1", "property": "orbital make-up of the electronic states", "method": {"name": "r²SCAN+rVV10, with Löwdin's projections of the states", "program": "our DFT code", "known_error": "In our tests on 61 crystals, our DFT code and VASP agreed within 0.05 eV on a centre and 1 point on a share nine times in ten, but another choice of orbitals often changes a share by 10 to 60% of itself, and typically moves a centre by 0.1 eV, or by 0.3 for an early metal's d and 0.7 for a metal's p."}, "notes": ["Our DFT code projects the states on free atoms' orbitals, made orthogonal by Löwdin's method, and our own script averages over energy, so counts and shares are approximate.", "A shell's centre is the mean energy of the middle 80% of its filled states, over all its element's atoms, and its marks are the means around their 10% and 90% points. Its count includes its share of the bonds, so a formally empty shell has one too.", "What a shell has below the lowest energy that is counted, as in the 2s bands of N, O and F, is left out, so its count can be short.", "Energies are from the valence-band top, and states are counted down to −12 eV. A shell may have gaps between its marks, so its centre is a mean and needn't be a level. Weight in a distant band can pull a mark far out, and the centre too.", "The shares of the highest filled and the lowest empty state are means over any states that are degenerate with them. Those within 0.3 eV can differ, since a flatter band nearby can outweigh that state.", "The rest of the states lies in shells that aren't named, such as most elements' outer s, or in no orbital, as between the atoms. Most metals' empty p shells aren't projected on, so their neighbours' counts and shares take in part of that weight.", "The remaining notes are on the crystal's structure and ground state.", "r²SCAN+rVV10 puts Cu's and Ag's filled d levels too high, so such a compound's gap is typically 0.6 to 1.1 eV too narrow, and can close."], "caution": "The crystal's structure or ground state is in some doubt; see the notes after the results.", "structure": {"cell": {"a": 7.585, "b": 8.183, "c": 10.012, "alpha": 92.59, "beta": 90.1, "gamma": 87.82}, "sites": [["Cu", "2i", 0.4836, 0.2939, 0.8181], ["Fe", "1a", 0, 0, 0], ["C", "2i", 0.023, 0.4548, 0.2158], ["C", "2i", 0.0052, 0.6696, 0.8792], ["C", "2i", 0.0555, 0.1313, 0.2723], ["C", "2i", 0.0744, 0.4152, 0.3437], ["C", "2i", 0.0881, 0.2507, 0.3713], ["C", "2i", 0.2754, 0.1882, 0.853], ["C", "2i", 0.3029, 0.8036, 0.1268], ["C", "2i", 0.407, 0.7305, 0.6123], ["C", "2i", 0.4101, 0.5692, 0.6492], ["C", "2i", 0.466, 0.3566, 0.1479], ["C", "2i", 0.4641, 0.8532, 0.7002], ["C", "2i", 0.4728, 0.1925, 0.1764], ["N", "2i", 0.0136, 0.1709, 0.1472], ["N", "2i", 0.1651, 0.1152, 0.902], ["N", "2i", 0.1866, 0.878, 0.079], ["N", "2i", 0.4749, 0.5258, 0.7676], ["H", "2i", -0.0062, 0.4182, 0.8095], ["H", "2i", 0.0433, 0.6443, 0.9803], ["H", "2i", 0.067, 0.0025, 0.2917], ["H", "2i", 0.1038, 0.5095, 0.4187], ["H", "2i", 0.3607, 0.4726, 0.5834], ["H", "2i", 0.4101, 0.3966, 0.0544], ["H", "2i", 0.4265, 0.1021, 0.1036], ["H", "2i", 0.46, 0.9799, 0.6732], ["Cl", "2i", 0.1516, 0.1938, 0.5294], ["Cl", "2i", 0.3339, 0.7747, 0.4533]], "relaxed_in": "r²SCAN+rVV10", "starting_structure": "a measured one from the Crystallography Open Database"}, "values": {"filled_shells": {"Cu 3d": {"electrons_per_atom": 9.6, "centre_eV": -1.73, "lower_mark_eV": -4.4, "upper_mark_eV": -0.8}, "Fe 3d": {"electrons_per_atom": 6.5, "centre_eV": -1.18, "lower_mark_eV": -6.0, "upper_mark_eV": 0.0}, "C 2p": {"electrons_per_atom": 2.5, "centre_eV": -5.75, "lower_mark_eV": -9.1, "upper_mark_eV": -2.6}, "N 2p": {"electrons_per_atom": 3.4, "centre_eV": -5.24, "lower_mark_eV": -8.4, "upper_mark_eV": -2.9}, "H 1s": {"electrons_per_atom": 0.6, "centre_eV": -7.1, "lower_mark_eV": -9.7, "upper_mark_eV": -4.7}, "Cl 3p": {"electrons_per_atom": 5.0, "centre_eV": -4.82, "lower_mark_eV": -7.9, "upper_mark_eV": -2.9}}, "shares_within_0.3_eV_of_the_valence_band_top_percent": {"Fe 3d": 69, "Cu 3d": 12, "C 2p": 12, "N 2p": 4, "the rest": 2}, "shares_within_0.3_eV_of_the_conduction_band_bottom_percent": {"C 2p": 65, "N 2p": 25, "Fe 3d": 1, "Cu 3d": 1, "Cl 3p": 1, "H 1s": 1, "the rest": 6}, "shares_of_the_highest_filled_state_percent": {"Fe 3d": 64, "Cu 3d": 15, "C 2p": 12, "N 2p": 4, "the rest": 3}, "shares_of_the_lowest_empty_state_percent": {"C 2p": 66, "N 2p": 25, "Cu 3d": 1, "Cl 3p": 1, "the rest": 7}}, "ground_state": {"method": "r²SCAN+rVV10", "program": "our DFT code", "energy_above_hull_meV_per_atom": 336, "magnetic_order": "none"}, "notes_on_the_results": {"notes": ["The remaining notes are on the crystal's structure and ground state.", "Its volume ends 12% smaller and its cell's a ends 8% shorter than in the measured structure from which it began. The calculation leaves out thermal and zero-point expansion.", "An atom of Fe has a shortest bond of 1.89 Å, against 2.14 in the starting structure. So it may have ended in a lower spin state than the real crystal's, and then the structure, moments and gap aren't the real one's."]}, "run_times": {"this_property": ["Our DFT code, r²SCAN+rVV10 single point with density of states (55 atoms, 36 k-points, 336-point k-mesh for the density of states): 3.0 min on 16 vCPUs (AMD EPYC)."]}}